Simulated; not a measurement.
{"formula": "Y2Ti2O7", "space_group": "Fd-3m", "property": "the gap and the moments in HISS, a hybrid with two range separations", "method": {"name": "a middle-range hybrid, starting from the crystal as relaxed in r²SCAN", "program": "dft", "run_in": "HISS", "in_general": "HISS has exact exchange only at middle range (Lucero et al., 2012). Spin–orbit coupling and zero-point motion are left out. Allowing for those, in our tests it usually beat HSE06 in main-group semiconductors above 1.5 eV (tetrahedral ones mostly within 0.3), copper and silver halides, and wide-gap ionic crystals, though there it stays too narrow. Narrower gaps were too wide, and transition-metal oxides' by up to 3 eV. The DFT code gives the levels and the moments, and our own scripts find the band edges among them.", "caveats": ["The authors of HISS fitted its three parameters partly to the band gaps of a small set of solids, and this crystal may have been among them."]}, "notes": ["The DFT code calculated the crystal as relaxed in r²SCAN, with no atom moved, in HISS, which has exact exchange only at middle range, on PBE: at most 36%, where two electrons are 0.8 Å apart, and none where they meet or are far apart."], "values": {"band_gap_by_HISS_in_eV": 5.3, "excess_of_the_least_direct_gap_over_the_band_gap_by_HISS_in_eV": 0.02}, "structure": {"origin_choice": 2, "cell": {"a": 10.095}, "sites": [["Y", "16c", 0, 0, 0], ["Ti", "16d", 0.5, 0.5, 0.5], ["O", "8a", 0.125, 0.125, 0.125], ["O", "48f", 0.4204, 0.125, 0.125]], "relaxed_in": "r²SCAN", "starting_structure": "a measured one from the Crystallography Open Database"}, "notes_on_the_results": {"notes": ["Band gap (HISS): 5.30 eV, indirect, from X to Γ. The least direct gap is 5.32 eV, at Γ. r²SCAN's own gap is 3.28 eV, and its least direct gap is 3.30 eV."]}, "run_times": {"this_calculation": ["HISS single point with band energies (22 atoms, 3×3×3 k-mesh, bands at 5 k-points): 61 s on 16 vCPUs (AMD EPYC)."]}}